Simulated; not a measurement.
{"formula": "Lu(OH)2Cl", "space_group": "Pnma", "property": "one free layer's structure and bands, and the energy to peel it off the crystal", "method": {"name": "r²SCAN+rVV10, with HSE06 for the gap that is marked so", "program": "dft", "known_error": "In our tests its exfoliation energies lay within the wide scatter of measurements for three crystals and 35% under the one measurement for a fourth, the gaps of 11 monolayers were on average a fifth narrower than tunnelling spectra give on a substrate (which itself narrows them), and the ionisation energies of three dichalcogenides were within 0.15 eV of the usual values on a substrate, so that with the narrow gaps their affinities came out 0.4 to 0.6 eV too large, while wide-gap BN's ionisation energy was 1.5 eV too small. Those tests were all without HSE06."}, "notes": ["The layers touch through hydrogen atoms and may be held by hydrogen bonds, which hold none of the crystals in our tests.", "The layer's values leave out spin–orbit coupling.", "The shortest contact between the crystal's layers is H–Cl.", "The layer was relaxed with about 14 Å of vacuum between its images, keeping its symmetry, and wasn't tested for distortions or unstable vibrations. Its cell is converged to about 0.3% by its stress, with any steps made between relaxations in fixed cells.", "The space group and the ground state are the bulk crystal's, as are the sizes of the errors in the later notes, though their warnings about the method hold for the layer too.", "The remaining notes are on the crystal's structure and ground state.", "The gap in r²SCAN+rVV10 is typically 20 to 30% too narrow, by our tests."], "caution": "Some of these results are doubtful; see the notes after them.", "structure": {"free_layer": {"layer_group_in_its_standard_setting": "p2_1/m11", "cell": {"a": 3.465, "b": 6.156, "gamma": 90.0}, "columns": ["element", "x", "y", "height_Å"], "atoms": [["Lu", 0.75, 0.2463, -0.698], ["Lu", 0.25, 0.7537, 0.698], ["O", 0.25, 0.5059, -1.037], ["O", 0.75, 0.8685, -0.571], ["O", 0.25, 0.1315, 0.571], ["O", 0.75, 0.4941, 1.037], ["H", 0.25, 0.5513, -1.96], ["H", 0.75, 0.817, -1.479], ["H", 0.25, 0.183, 1.479], ["H", 0.75, 0.4487, 1.96], ["Cl", 0.25, 0.1159, -2.632], ["Cl", 0.75, 0.8841, 2.632]], "relaxed_in": "r²SCAN+rVV10"}, "bulk_crystal": {"cell": {"a": 12.556, "b": 3.493, "c": 6.138}, "sites": [["Lu", "4c", 0.0537, 0.25, 0.2498], ["O", "4c", 0.0468, 0.25, 0.6306], ["O", "4c", 0.4197, 0.25, 0.5002], ["H", "4c", 0.1181, 0.25, 0.6919], ["H", "4c", 0.3465, 0.25, 0.4508], ["Cl", "4c", 0.2875, 0.25, 0.8877]], "relaxed_in": "r²SCAN+rVV10", "starting_structure": "a measured one from the Crystallography Open Database"}}, "values": {"exfoliation_energy_meV_per_Å2": 49.6, "exfoliation_energy_meV_per_atom": 89, "layer_band_gap_eV": 4.9, "layer_gap_is_direct": true, "layer_valence_top_at": "Γ", "layer_conduction_bottom_at": "Γ", "layer_band_gap_hse06_eV": 5.73, "layer_ionisation_energy_eV": 7.53, "layer_electron_affinity_eV": 2.63, "layer_magnetic_order": "none", "layer_thickness_between_outermost_nuclei_Å": 5.26, "layer_strain_when_freed_percent": {"least": -0.8, "greatest": 0.3}, "layer_spacing_in_the_crystal_Å": 6.28, "shortest_contact_between_layers_Å": 2.44}, "ground_state": {"method": "r²SCAN+rVV10", "program": "dft", "energy_above_hull_meV_per_atom": 0, "magnetic_order": "none"}, "notes_on_the_results": {"notes": ["Where the edges lie is less sure than the gap, since other valleys may come close.", "In HSE06, by the DFT code, at the same positions and without spin–orbit coupling, the layer's gap is 5.73 eV, direct or nearly so. The crystal's gap in HSE06 is 6.42 eV."]}, "run_times": {"this_property": ["r²SCAN+rVV10 single point, 3 runs: from 12 s (12 atoms, 28 k-points, cell with vacuum) to 17 s (24 atoms, 84 k-points) on 4 vCPUs (AMD EPYC), summing to 42 s.", "r²SCAN+rVV10 single point, 2 runs (24 atoms, 84 k-points): 11 to 13 s each on 16 vCPUs (AMD EPYC).", "r²SCAN+rVV10 relaxation in a fixed cell, 4 runs (12 atoms, 28 k-points, cell with vacuum): from 7 s (4 steps) to 11 s (7 steps) on 16 vCPUs (AMD EPYC), summing to 35 s.", "r²SCAN+rVV10 single point with band energies (12 atoms, 28 k-points, bands at 80 k-points, cell with vacuum): 11 s on 16 vCPUs (AMD EPYC).", "r²SCAN+rVV10 single point with band energies (12 atoms, 28 k-points, bands at 12 k-points, cell with vacuum): 14 s on 4 vCPUs (AMD EPYC).", "HSE06 single point with band energies (12 atoms, 18 k-points, bands at 3 k-points, cell with vacuum): 18 s on 16 vCPUs (AMD EPYC).", "HSE06 single point (24 atoms, 30 k-points): 21 s on 16 vCPUs (AMD EPYC).", "Together these used 33 vCPU-minutes."]}}